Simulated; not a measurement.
{"formula": "BaCo2Ga3", "space_group": "Cmcm", "property": "relaxed structure and formation energy", "method": {"name": "r²SCAN", "program": "dft", "known_error": "On magnetic metals in our tests, it missed measured formation enthalpies by 0.08 eV per atom and volumes by 2% on average. Its competing phases and elements may have used any of our builds. Put on one zero, their energies agreed within 0.13 meV per atom in nine of ten, but about one magnetic run in fifty ended in another state."}, "notes": ["A learned potential took the relaxation's first steps, and DFT finished it. No distortion of lower symmetry was looked for, except any that an order of spins or orbitals brings, so the crystal may be unstable against one.", "The hull is built from a list of measured and predicted phases of these elements, in the same method. Most of those were relaxed by a learned potential and then loosely by DFT, which in a few left the potential's cell as it was.", "In our tests the cohesive energies of 22 transition metals missed by 0.4 eV per atom on average, and a compound carries its elements' errors in proportion.", "The states at the Fermi level are averaged over about 0.1 eV.", "A label such as Ga1 counts that element's sites, in the structure's order.", "The formation energy is relative to bcc Ba, ferromagnetic fcc Co (lower in r²SCAN than its usual form) and α-Ga.", "Our list of phases has no other structure of this formula, so none was compared.", "r²SCAN puts the magnetic metals Cr, Fe and Co too low in energy beside many of their compounds, so one that has been made can seem unstable, most of all where that element is among its competing phases. In our tests, the formation energies of CoSb, Co₂P, Zr₂Co, HfCo₂, FeGe, FeSi and Cr₃Si lay about 0.1 to 0.2 eV per atom above measured ones, but those of Pt's alloys with Cr or Fe (CrPt₃, FePt, FePt₃ and Fe₃Pt) lay about as far below.", "r²SCAN can give a metal moments that are too large, or that the real one lacks, and can choose the wrong order."], "values": {"formation_energy_eV_per_atom": -0.31, "energy_above_hull_meV_per_atom": 46, "cohesive_energy_eV_per_atom": 3.64, "band_gap_eV": 0.0, "states_at_fermi_level_per_eV_per_atom": 0.51, "unenhanced_sommerfeld_coefficient_mJ_per_K2_per_mol_of_atoms": 1.2, "density_g_per_cm3": 7.15, "volume_Å3_per_atom": 17.96, "magnetic_order": "antiferromagnetic", "kind_of_order_is_decided_in_this_method": true, "net_moment_μB_per_formula_unit": 0.0, "dimensions_of_bonding": 3, "is_polar": false, "nearest_neighbours_Å": {"Co–Ga": 2.47, "Ba–Ga": 3.33}, "neighbours": {"Ba": "11 Ga at 3.33 to 3.74 Å, 2 Ba at 3.49 Å and 4 Co at 3.63 Å", "Co": "6 Ga (2 at 2.47 and 4 at 2.53 Å), 2 Co at 2.50 Å and 2 Ba at 3.63 Å", "Ga1": "4 Co at 2.53 Å, 4 Ga (2 at 2.70 and 2 at 2.73 Å) and 3 Ba (1 at 3.38 and 2 at 3.39 Å)", "Ga2": "4 Co (2 at 2.47 and 2 at 2.53 Å), 3 Ga (1 at 2.70 and 2 at 2.73 Å) and 4 Ba (1 at 3.33, 2 at 3.35 and 1 at 3.74 Å)"}, "lowest_mixture_of_other_formulas": [{"formula": "BaGa4", "space_group": "I4/mmm", "share_of_atoms": 0.417, "formation_energy_eV_per_atom": -0.509, "structure_is_from": "the Materials Project"}, {"formula": "Co", "share_of_atoms": 0.333}, {"formula": "BaGa2", "space_group": "P6/mmm", "share_of_atoms": 0.25, "formation_energy_eV_per_atom": -0.577, "structure_is_from": "the Materials Project"}], "energy_above_that_mixture_meV_per_atom": 46}, "structure": {"cell": {"a": 10.636, "b": 8.096, "c": 5.006}, "sites": [["Ba", "4c", 0, 0.1499, 0.25], ["Co", "8e", 0.2995, 0, 0], ["Ga", "4c", 0, 0.567, 0.25], ["Ga", "8g", 0.2011, 0.7713, 0.25]], "relaxed_in": "r²SCAN", "before_relaxation": {"source": "a calculated one from the Alexandria database", "space_group": "Cmcm", "cell": {"a": 10.676, "b": 7.659, "c": 5.315}, "sites": [["Ba", "4c", 0, 0.1457, 0.25], ["Co", "8e", 0.3104, 0, 0], ["Ga", "4c", 0, 0.5658, 0.25], ["Ga", "8g", 0.2078, 0.7762, 0.25]]}}, "notes_on_the_results": {"notes": ["The relaxed crystal is itself among the listed phases, one built by analogy with a form of CaCo₂Ga₃."]}, "run_times": {"relaxation_and_ground_state": ["The learned potential PET-OMat, first guess at the structure, which DFT may not use (12 atoms): 12 s on 4 vCPUs (AMD EPYC).", "r²SCAN single point, 5 runs (12 atoms): from 15 s (180 k-points, light settings) to 48 s (180 k-points, spin-polarised, light settings) on 4 vCPUs (AMD EPYC), summing to 2.8 min.", "r²SCAN single point, 18 runs (spin-polarised): from 10 s (24 atoms, 90 k-points, light settings) to 33 s (24 atoms, 216 k-points) on 16 vCPUs, summing to 6.5 min.", "r²SCAN relaxation, 3 runs (spin-polarised): from 22 s (24 atoms, 96 k-points, 5 steps) to 54 s (12 atoms, 192 k-points, 8 steps) on 16 vCPUs (AMD EPYC), summing to 1.9 min.", "r²SCAN single point (12 atoms, 180 k-points, spin-polarised, light settings): 34 s on 16 vCPUs (AMD EPYC).", "r²SCAN single point with band energies (24 atoms, 216 k-points, bands at 129 k-points, spin-polarised): 1.7 min on 16 vCPUs (AMD EPYC).", "Together these used 3.0 vCPU-hours."]}}